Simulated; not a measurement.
{"formula": "Ga8BiAs7", "space_group": "F-43m", "property": "surface energy and band edges", "of": {"face": "(1 1 1)", "terminations": ["3 Ga, with Ga at 0.12 Å beneath it as cut", "BiAs3, with 4 Ga at 0.86 Å beneath it as cut"]}, "method": {"name": "r²SCAN on a slab", "program": "dft"}, "notes": ["The cut breaks 5.2 Ga–As (2.49 Å) and 1.7 Ga–Bi (2.61 Å) bonds per nm², for the two new faces together.", "The slab's two sides differ, so its energy and stress are their means, and any pair of numbers is in the order of the terminations.", "The slab is bare and stoichiometric. A learned potential (PET-OMat) chose its cut.", "The values leave out spin–orbit coupling.", "The remaining notes are on the crystal's structure and ground state.", "Without spin–orbit coupling, the gap in r²SCAN of a compound of Pb, Bi or Po can be far wider than the real one, as it is in PbTe and Bi₂Te₃.", "With spin–orbit coupling a gap in r²SCAN is usually too narrow, so it needn't be nearer the real one than the gap without."], "caution": "Some of these results are doubtful; see the notes after them.", "values": {"mean_surface_energy_J_per_m2": null, "ionisation_energy_eV": null, "electron_affinity_eV": null}, "structure": {"cell": {"a": 11.507}, "sites": [["Ga", "16e", 0.1312, 0.1312, 0.1312], ["Ga", "16e", 0.6246, 0.6246, 0.6246], ["Bi", "4a", 0, 0, 0], ["As", "4b", 0.5, 0.5, 0.5], ["As", "24g", 0.0001, 0.25, 0.25]], "relaxed_in": "r²SCAN", "starting_structure": "an ordered model of a disordered alloy, made by putting other elements into a structure from the Materials Project or the Crystallography Open Database and relaxing it with the learned potential PET-OMat", "slab": {"atoms": 96, "thickness_A": 19.9, "surface_cell": {"a": 8.14, "b": 14.09, "gamma": 90.0}}}, "ground_state": {"method": "r²SCAN", "program": "dft", "energy_above_hull_meV_per_atom": 37, "magnetic_order": "none"}, "notes_on_the_results": {"notes": ["As cut, the slab seems to have an electric field inside, from a polar cut or from charge that passes between its sides, and it wasn't relaxed. Another termination of this face needn't have one. Such a field tilts a slab's levels, and makes its energy depend on its thickness. So its figures are unreliable, and none is given as a value."], "on_the_method": {"known_error": "None applies, since it gives no value."}}, "run_times": {"this_property": ["The learned potential PET-OMat, first guess at the structure, which DFT may not use (16 atoms): 13 s on 4 vCPUs (AMD EPYC).", "The learned potential PET-OMat, screening and relaxations of candidate slabs, 5 runs (at most 128 atoms): from 93 s (1 face) to 4.1 min (7 faces) on 16 vCPUs (AMD EPYC), summing to 12 min.", "r²SCAN single point, 35 runs: from 17 s (48 atoms, 4 k-points, cell with vacuum) to 8.8 min (96 atoms, 28 k-points, cell with vacuum) on 16 vCPUs (AMD EPYC), summing to 95 min.", "r²SCAN single point, 4 runs: from 47 s (16 atoms, 108 k-points) to 86 s (32 atoms, 40 k-points) on 4 vCPUs (AMD EPYC), summing to 4.0 min.", "r²SCAN single point, 3 runs (160 atoms, cell with vacuum): from 13 min (16 k-points) to 21 min (20 k-points) on 32 vCPUs (Intel Xeon), summing to 47 min.", "r²SCAN relaxation in a fixed cell, 6 runs (cell with vacuum): from 51 s (48 atoms, 6 k-points, 4 steps) to 9.3 min (160 atoms, 4 k-points, 9 steps) on 16 vCPUs (AMD EPYC), summing to 23 min.", "r²SCAN relaxation in a fixed cell (160 atoms, 12 k-points, cell with vacuum, 2 steps): 8.2 min on 32 vCPUs (AMD EPYC).", "r²SCAN single point with band energies, 2 runs (cell with vacuum): 3.1 min (80 atoms, 12 k-points, bands at 14 k-points) and 6.9 min (96 atoms, 8 k-points, bands at 17 k-points) on 16 vCPUs (AMD EPYC).", "r²SCAN single point with band energies (16 atoms, 4×4×4 k-mesh, bands at 1 k-point): 13 s on 4 vCPUs (AMD EPYC).", "r²SCAN single point with band energies (160 atoms, 20 k-points, bands at 14 k-points, cell with vacuum): 26 min on 32 vCPUs (Intel Xeon).", "HSE06 single point (16 atoms, 4×4×4 k-mesh): 36 s on 16 vCPUs (AMD EPYC).", "HSE06 single point with band energies (16 atoms, 4×4×4 k-mesh, bands at 2 k-points): 73 s on 16 vCPUs (AMD EPYC).", "HSE06 single point, 2 runs (cell with vacuum): 44 min (48 atoms, 4 k-points) and 89 min (64 atoms, 2 k-points) on 16 vCPUs (AMD EPYC).", "Together these used 117 vCPU-hours.", "These runs were for 10 cuts of its faces together."]}}